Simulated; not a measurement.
{"formula": "SrCrTeO6", "space_group": "P-31c", "property": "a calculation that gave no result", "of": {"calculation": "the phonons' Boltzmann equation", "settings": {"functional": "r2SCAN", "temperature": 300, "grain": 100}}, "method": {"name": "the phonons' Boltzmann equation, for the crystal as relaxed in r²SCAN", "program": "dft"}, "notes": ["The remaining notes are on the crystal's structure and ground state.", "r²SCAN can choose the wrong magnetic order, or give one to a crystal that really has none."], "caution": "Some of these results are doubtful; see the notes after them.", "structure": {"cell": {"a": 5.118, "c": 10.789}, "sites": [["Sr", "2b", 0, 0, 0], ["Cr", "2c", "1/3", "2/3", 0.25], ["Te", "2d", "2/3", "1/3", 0.25], ["O", "12i", -0.0021, 0.3826, 0.6499]], "relaxed_in": "r²SCAN", "starting_structure": "a calculated one from the Alexandria database"}, "ground_state": {"method": "r²SCAN", "program": "dft", "energy_above_hull_meV_per_atom": 13, "magnetic_order": "antiferromagnetic"}, "notes_on_the_results": {"notes": ["The conductivity isn't settled, since the fitted force constants miss the cubic forces by 32.5%, where the limit is 25%. That is a failure of the fit, which in a magnet or a metal can come of the electrons changing their state as the atoms move.", "The remaining notes are on the crystal's structure and ground state.", "In its magnetic order, a distortion strains the crystal by up to 1.8% and shifts atoms by up to 0.07 Å, which is averaged out in the structure that is given.", "Without a U, the gap in r²SCAN of a compound with moments on an open d shell can be several times too narrow."]}, "run_times": {"this_calculation": ["Drawing of randomly displaced supercells: 2 s on 4 vCPUs (AMD EPYC).", "r²SCAN single point, 44 runs (spin-polarised): from 76 s (180 atoms, 2 k-points) to 9.0 min (180 atoms, 2×2×2 k-mesh) on 16 vCPUs (AMD EPYC), summing to 2.4 h.", "PBEsol+U single point, 3 runs (36 atoms, spin-polarised): from 13 s (24 k-points) to 30 s (90 k-points) on 16 vCPUs (AMD EPYC), summing to 57 s.", "PBEsol+U search for the lowest filling of the orbitals (36 atoms, 8 k-points, spin-polarised, light settings): 2.9 min on 4 vCPUs (AMD EPYC).", "PBEsol+U relaxation (36 atoms, 24 k-points, spin-polarised, 9 steps): 35 s on 16 vCPUs (AMD EPYC).", "PBEsol+U single point with band energies, 2 runs (36 atoms, 90 k-points, spin-polarised): 54 s (bands at 91 k-points) and 54 s (bands at 66 k-points) on 16 vCPUs (AMD EPYC).", "PBEsol+U DFPT permittivity and Born charges with their ground state (36 atoms, 54 k-points, further k-points of its own for the field's response, spin-polarised): 3.5 min on 16 vCPUs (AMD EPYC).", "phono3py, harmonic phonons, after a fit of force constants to given forces (18 atoms, 405 q-points): 61 s on 16 vCPUs (Intel Xeon).", "Together these used 41 vCPU-hours."]}}